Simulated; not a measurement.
{"material": "Ga on ZnO(000-1)", "family": "contacts to zinc oxide and gallium oxide", "design": {"semiconductor": "ZnO", "face": "(000-1)", "contact": "Ga"}, "name": "Ga on ZnO(000-1)", "semiconductor": "ZnO", "semiconductor_face": "(000-1)", "contact": "Ga", "contact_structure": "α-gallium", "contact_space_group": "Cmce", "spin": "none, so any magnetic order is left out", "terminating_element": null, "segregated_element": null, "method": "Periodic cells of alternating semiconductor and contact, each with two interfaces and its own orientation of the contact, which takes the strain. The learned potential PET-MAD chose each cell's endings and arrangement. Our DFT code then relaxed all but the semiconductor's middle in r²SCAN (PAW, 480 eV). A barrier joins r²SCAN's Fermi level to the bulk's HSE06 band edges through the electrostatic potential in that middle, with spin–orbit coupling in the valence edge. It is the named face's, and the interface energy is the mean of that face's and the opposite one's. The interface energy is against the bulk semiconductor and the strained contact, whose strain energy is the learned potential's, at the chemical potentials given, which are in the middle of any range that is left free, and against the pure element for any added atoms. That with no reservoir has each cell at the potentials that favour it least, of those that the two crystals allow. A relaxation has settled once its forces are under 0.12 eV/Å and the next step promises under 0.03 eV, or once they are under 0.35 eV/Å and two steps have gained under 0.03 eV.", "check_against_measurements": {"summary": "This method failed its comparison with measurements on such contacts. Against published electron barriers of 28 contacts on ZnO and β-Ga₂O₃, it was 0.57 eV off (root mean square), and 0.28 eV too low on average. The difference between two contacts was 0.75 eV off, which is worse than the 0.25 eV of predicting none, as it makes barriers vary with the metal far more than measured ones do. Compounds and interface energies are unchecked. That comparison came before the search was made to favour stoichiometric faces, and a rerun of most of its cases was still worse than predicting none. The calculated gaps of ZnO and β-Ga₂O₃ are only 2.50 and 4.19 eV, against a measured 3.35 (as quoted in Allen's thesis, University of Canterbury, 2008) and 4.88 (as quoted by Mock et al., Physical Review B 96, 245205, 2017), so hole barriers are probably too low. So these values are this method's, and aren't known to be a real contact's.", "properties": {}}, "notes": ["on this polar face the barrier is rough, as the potential's slope in the semiconductor's middle is followed in a straight line to the face", "every interface is clean and at 0 K; the search lets the outer 3 to 4 Å of each crystal mix, which for a reactive metal can take up most or all of the contact, as that may be only 11 Å thick", "the search is short and can miss the lowest arrangement, and the barriers have no image lowering or band bending", "the k-mesh is shifted to leave out the zone's centre, so states at a band's very edge aren't sampled; a negative barrier means that the Fermi level lies in the band, and its size is rough", "VASP supplied the band edges' small steps from the k-mesh to the true extrema, and the spin–orbit shift", "in choosing the cells, any more or less O than a stoichiometric face has was priced at whichever end of the semiconductor's range of chemical potentials favours it least", "the search could add or remove outer atoms, so the element that meets the contact needn't be the one that usually ends this face"], "caution": "Some of these results are doubtful; see the notes after them.", "electron_barrier_eV": -0.33, "hole_barrier_eV": 2.83, "hse06_band_gap_eV": 2.5, "interface_energy_J_per_m2": 0.53, "interface_energy_with_no_reservoir_J_per_m2": 0.72, "values_are": "means over the cells", "cells_without_a_result": 0, "barrier_standard_error_eV": 0.14, "barrier_standard_error_is": "from the 0.27 eV by which such a contact's cells usually scatter", "chemical_potentials_against_the_elements_eV": {"Zn": -1.64, "O": -1.64, "Ga": 0.0}, "cells": [{"contact_face": "(001)", "contact_strains_percent": [-2.3, -4.1], "area_angstrom2": 63.6, "formula": "Ga46O63Zn62", "electron_barrier_eV": -0.35, "hole_barrier_eV": 2.85, "interface_energy_J_per_m2": 0.55, "rough_electron_barrier_at_the_opposite_face_eV": 0.07, "k_mesh": [4, 4, 1], "largest_force_eV_per_angstrom": 0.115, "relaxation_settled": true, "thickest_mixed_layer_angstrom": 0.0, "contact_atoms": 46, "contact_atoms_over_3.6_angstrom_from_the_semiconductors": 30, "structure_from_the_learned_potential": {"lattice_angstrom": [[6.478, 5.61, 0.0], [-8.097, 2.805, 0.0], [-0.112, -2.808, 37.141]], "species": ["Ga", "Ga", "Ga", "Ga", "Ga", "Ga", "Ga", "Ga", "Ga", "Zn", "Ga", "Zn", "Zn", "O", "O", "O", "Zn", "O", "O", "Zn", "O", "O", "Zn", "Zn", "Zn", "O", "Zn", "O", "Zn", "Zn", "Zn", "O", "O", "O", "O", "O", "Zn", "Zn", "Zn", "Zn", "Zn", "Zn", "Zn", "Zn", "O", "O", "O", "O", "O", "O", "O", "Zn", "Zn", "Zn", "Zn", "Zn", "Zn", "Zn", "O", "O", "O", "O", "O", "O", "O", "Zn", "Zn", "Zn", "Zn", "Zn", "Zn", "Zn", "O", "O", "O", "O", "O", "O", "O", "Zn", "Zn", "Zn", "Zn", "Zn", "Zn", "Zn", "O", "O", "O", "O", "O", "O", "O", "Zn", "Zn", "Zn", "Zn", "Zn", "Zn", "Zn", "O", "O", "O", "O", "O", "O", "O", "Zn", "Zn", "Zn", "Zn", "Zn", "Zn", "Zn", "O", "O", "O", "O", "O", "O", "O", "Zn", "Zn", "Zn", "Zn", "Zn", "Zn", "Zn", "O", "O", "O", "O", "O", "O", "O", "Ga", "Ga", "Ga", "Ga", "Ga", "Ga", "Ga", "Ga", "Ga", "Ga", "Ga", "Ga", "Ga", "Ga", "Ga", "Ga", "Ga", "Ga", "Ga", "Ga", "Ga", "Ga", "Ga", "Ga", "Ga", "Ga", "Ga", "Ga", "Ga", "Ga", "Ga", "Ga", "Ga", "Ga", "Ga", "Ga"], "cartesian_positions_angstrom": [[-0.229, 1.712, -13.003], [-4.345, 4.385, -13.207], [3.236, 6.244, -13.654], [4.459, 4.131, -13.058], [-0.01, 5.327, -13.298], [-1.96, 3.572, -13.323], [-7.708, 2.154, -13.715], [-5.229, 1.99, -13.079], [1.712, 3.3, -13.284], [-8.098, 2.834, -10.854], [0.04, 5.597, -10.809], [-1.605, 2.787, -10.848], [-4.866, 2.898, -10.774], [3.225, 3.743, -10.072], [-1.506, 6.53, -10.17], [-1.638, 0.927, -10.129], [-3.242, 5.644, -10.813], [1.58, 6.506, -10.124], [-3.202, 3.768, -10.14], [3.253, 5.584, -10.781], [-0.012, 3.838, -10.082], [-6.511, 3.752, -10.087], [1.604, 2.806, -10.72], [-1.619, 0.936, -8.121], [-1.609, 6.555, -8.119], [-3.222, 5.62, -7.533], [-3.224, 3.75, -8.133], [3.239, 5.62, -7.508], [-6.485, 3.741, -8.094], [1.626, 6.549, -8.089], [-0.004, 3.752, -8.064], [1.615, 2.809, -7.504], [-1.619, 2.804, -7.524], [-1.625, 8.411, -7.518], [-4.846, 2.815, -7.536], [0.002, 5.629, -7.508], [3.238, 3.744, -8.08], [-4.856, 2.809, -5.528], [-3.233, 5.612, -5.529], [-1.623, 2.807, -5.519], [0.002, 5.617, -5.508], [-0.002, 0.002, -5.52], [1.619, 2.806, -5.504], [3.244, 5.612, -5.511], [-6.478, 3.741, -4.92], [3.242, 3.738, -4.919], [-3.24, 3.746, -4.919], [-1.618, 6.549, -4.918], [-1.615, 0.943, -4.914], [-0.0, 3.744, -4.918], [1.624, 6.55, -4.918], [-6.478, 3.74, -2.929], [3.239, 3.74, -2.929], [-3.239, 3.74, -2.929], [-1.619, 6.545, -2.929], [-1.619, 0.935, -2.929], [0.0, 3.74, -2.929], [1.619, 6.545, -2.929], [-4.858, 2.805, -2.296], [-3.239, 5.61, -2.296], [-1.619, 2.805, -2.296], [0.0, 5.61, -2.296], [0.0, 0.0, -2.296], [1.619, 2.805, -2.296], [3.239, 5.61, -2.296], [-4.858, 2.805, -0.316], [-3.239, 5.61, -0.316], [-1.619, 2.805, -0.316], [0.0, 5.61, -0.316], [0.0, 0.0, -0.316], [1.619, 2.805, -0.316], [3.239, 5.61, -0.316], [-6.478, 3.74, 0.316], [3.239, 3.74, 0.316], [-3.239, 3.74, 0.316], [-1.619, 6.545, 0.316], [-1.619, 0.935, 0.316], [0.0, 3.74, 0.316], [1.619, 6.545, 0.316], [-6.478, 3.74, 2.296], [3.239, 3.74, 2.296], [-3.239, 3.74, 2.296], [-1.619, 6.545, 2.296], [-1.619, 0.935, 2.296], [0.0, 3.74, 2.296], [1.619, 6.545, 2.296], [-4.858, 2.805, 2.929], [-3.239, 5.61, 2.929], [-1.619, 2.805, 2.929], [0.0, 5.61, 2.929], [0.0, 0.0, 2.929], [1.619, 2.805, 2.929], [3.239, 5.61, 2.929], [-4.858, 2.804, 4.89], [-3.238, 5.61, 4.89], [-1.615, 2.815, 4.893], [0.001, 5.609, 4.889], [0.006, -0.006, 4.894], [1.62, 2.806, 4.89], [3.23, 5.61, 4.893], [-6.474, 3.744, 5.55], [3.24, 3.739, 5.551], [-3.241, 3.741, 5.551], [-1.617, 6.538, 5.557], [-1.619, 0.938, 5.519], [0.007, 3.744, 5.563], [1.612, 6.548, 5.561], [-1.621, 0.94, 7.463], [-6.465, 3.754, 7.5], [3.246, 3.727, 7.501], [-1.606, 6.517, 7.509], [0.026, 3.758, 7.517], [-3.254, 3.739, 7.501], [1.589, 6.551, 7.515], [3.234, 5.613, 8.112], [-1.618, 8.412, 8.102], [-1.612, 2.814, 8.118], [1.632, 2.807, 8.205], [-4.864, 2.808, 8.198], [-3.234, 5.604, 8.183], [0.001, 5.607, 8.248], [3.235, 5.623, 10.045], [-1.634, 8.416, 10.033], [-1.61, 2.814, 10.053], [1.654, 2.806, 10.164], [-4.881, 2.804, 10.156], [-3.218, 5.591, 10.14], [0.002, 5.604, 10.227], [-1.622, 0.947, 10.702], [1.646, 6.534, 10.836], [-3.22, 3.725, 10.792], [3.272, 3.773, 10.796], [-6.518, 3.72, 10.808], [0.001, 3.709, 10.84], [-1.626, 6.581, 10.809], [-1.604, 0.937, 12.725], [2.146, 6.597, 12.753], [1.13, 0.895, 12.747], [-3.132, 3.342, 12.742], [3.564, 4.106, 12.72], [-0.162, 3.202, 12.735], [-1.88, 6.982, 12.744], [-4.982, 4.662, 13.958], [-1.551, 4.896, 14.082], [-6.091, 1.786, 14.416], [1.464, 4.524, 14.205], [-2.191, 1.41, 15.235], [-0.177, 2.034, 16.751], [-4.472, 3.301, 16.21], [2.669, 5.314, 16.352], [-1.388, 6.433, 16.171], [0.941, 6.806, 17.23], [5.178, 5.314, 17.108], [-1.99, 3.834, 16.424], [2.132, 2.713, 16.189], [-0.076, 0.883, 19.27], [-4.056, 2.321, 19.2], [3.4, 3.608, 18.323], [-0.607, 5.011, 18.452], [-6.593, 1.841, 19.582], [-2.636, 0.302, 19.451], [-3.132, 4.586, 18.732], [0.961, 3.177, 18.923], [-1.268, 1.708, 21.486], [-5.16, 2.94, 21.625], [2.286, 4.334, 21.007], [-1.817, 5.871, 20.824], [0.647, 6.045, 21.768], [4.741, 4.727, 21.775], [-2.754, 3.618, 21.519], [1.296, 2.045, 21.619]]}, "structure_relaxed_in_r2scan": {"lattice_angstrom": [[6.478, 5.61, 0.0], [-8.097, 2.805, 0.0], [0.264, -2.315, 37.53]], "species": ["Ga", "Ga", "Ga", "Ga", "Ga", "Ga", "Ga", "Ga", "Ga", "Zn", "Ga", "Zn", "Zn", "O", "O", "O", "Zn", "O", "O", "Zn", "O", "O", "Zn", "Zn", "Zn", "O", "Zn", "O", "Zn", "Zn", "Zn", "O", "O", "O", "O", "O", "Zn", "Zn", "Zn", "Zn", "Zn", "Zn", "Zn", "Zn", "O", "O", "O", "O", "O", "O", "O", "Zn", "Zn", "Zn", "Zn", "Zn", "Zn", "Zn", "O", "O", "O", "O", "O", "O", "O", "Zn", "Zn", "Zn", "Zn", "Zn", "Zn", "Zn", "O", "O", "O", "O", "O", "O", "O", "Zn", "Zn", "Zn", "Zn", "Zn", "Zn", "Zn", "O", "O", "O", "O", "O", "O", "O", "Zn", "Zn", "Zn", "Zn", "Zn", "Zn", "Zn", "O", "O", "O", "O", "O", "O", "O", "Zn", "Zn", "Zn", "Zn", "Zn", "Zn", "Zn", "O", "O", "O", "O", "O", "O", "O", "Zn", "Zn", "Zn", "Zn", "Zn", "Zn", "Zn", "O", "O", "O", "O", "O", "O", "O", "Ga", "Ga", "Ga", "Ga", "Ga", "Ga", "Ga", "Ga", "Ga", "Ga", "Ga", "Ga", "Ga", "Ga", "Ga", "Ga", "Ga", "Ga", "Ga", "Ga", "Ga", "Ga", "Ga", "Ga", "Ga", "Ga", "Ga", "Ga", "Ga", "Ga", "Ga", "Ga", "Ga", "Ga", "Ga", "Ga"], "cartesian_positions_angstrom": [[0.067, 1.127, -13.313], [-3.638, 4.958, -13.426], [3.026, 6.085, -13.62], [4.942, 4.636, -12.811], [0.457, 5.417, -13.28], [-1.943, 2.952, -13.43], [-7.6, 1.393, -14.432], [-4.981, 2.584, -13.333], [1.786, 3.097, -13.28], [-8.154, 2.792, -10.817], [0.055, 5.574, -10.857], [-1.628, 2.804, -10.888], [-4.9, 2.833, -10.85], [3.238, 3.735, -10.083], [-1.473, 6.464, -10.12], [-1.64, 0.992, -10.07], [-3.224, 5.64, -10.812], [1.592, 6.491, -10.13], [-3.258, 3.758, -10.172], [3.287, 5.596, -10.786], [-0.015, 3.803, -10.113], [-6.534, 3.73, -10.128], [1.626, 2.797, -10.778], [-1.623, 0.951, -8.109], [-1.598, 6.531, -8.118], [-3.226, 5.605, -7.524], [-3.238, 3.742, -8.187], [3.239, 5.609, -7.499], [-6.489, 3.73, -8.149], [1.63, 6.541, -8.131], [-0.007, 3.737, -8.114], [1.612, 2.792, -7.513], [-1.631, 2.824, -7.502], [-1.625, 8.402, -7.514], [-4.855, 2.807, -7.538], [0.02, 5.606, -7.495], [3.238, 3.737, -8.11], [-4.856, 2.807, -5.551], [-3.237, 5.605, -5.539], [-1.626, 2.811, -5.525], [0.006, 5.61, -5.517], [0.0, -0.003, -5.531], [1.618, 2.798, -5.53], [3.239, 5.61, -5.52], [-6.475, 3.733, -4.91], [3.24, 3.735, -4.911], [-3.246, 3.741, -4.906], [-1.621, 6.541, -4.908], [-1.616, 0.937, -4.908], [0.001, 3.737, -4.906], [1.623, 6.552, -4.906], [-6.478, 3.74, -2.929], [3.239, 3.74, -2.929], [-3.239, 3.74, -2.929], [-1.619, 6.545, -2.929], [-1.619, 0.935, -2.929], [0.0, 3.74, -2.929], [1.619, 6.545, -2.929], [-4.858, 2.805, -2.296], [-3.239, 5.61, -2.296], [-1.619, 2.805, -2.296], [0.0, 5.61, -2.296], [0.0, 0.0, -2.296], [1.619, 2.805, -2.296], [3.239, 5.61, -2.296], [-4.858, 2.805, -0.316], [-3.239, 5.61, -0.316], [-1.619, 2.805, -0.316], [0.0, 5.61, -0.316], [0.0, 0.0, -0.316], [1.619, 2.805, -0.316], [3.239, 5.61, -0.316], [-6.478, 3.74, 0.316], [3.239, 3.74, 0.316], [-3.239, 3.74, 0.316], [-1.619, 6.545, 0.316], [-1.619, 0.935, 0.316], [0.0, 3.74, 0.316], [1.619, 6.545, 0.316], [-6.478, 3.74, 2.296], [3.239, 3.74, 2.296], [-3.239, 3.74, 2.296], [-1.619, 6.545, 2.296], [-1.619, 0.935, 2.296], [0.0, 3.74, 2.296], [1.619, 6.545, 2.296], [-4.858, 2.805, 2.929], [-3.239, 5.61, 2.929], [-1.619, 2.805, 2.929], [0.0, 5.61, 2.929], [0.0, 0.0, 2.929], [1.619, 2.805, 2.929], [3.239, 5.61, 2.929], [-4.864, 2.802, 4.898], [-3.246, 5.609, 4.898], [-1.621, 2.815, 4.901], [-0.006, 5.608, 4.897], [-0.002, -0.007, 4.906], [1.611, 2.804, 4.898], [3.222, 5.611, 4.902], [-6.478, 3.742, 5.543], [3.232, 3.737, 5.541], [-3.248, 3.74, 5.544], [-1.624, 6.534, 5.55], [-1.628, 0.938, 5.512], [0.001, 3.744, 5.559], [1.603, 6.547, 5.557], [-1.637, 0.947, 7.471], [-6.469, 3.755, 7.509], [3.228, 3.729, 7.504], [-1.62, 6.511, 7.518], [0.012, 3.761, 7.527], [-3.262, 3.74, 7.508], [1.573, 6.551, 7.525], [3.219, 5.614, 8.109], [-1.63, 8.411, 8.075], [-1.623, 2.817, 8.126], [1.616, 2.809, 8.202], [-4.868, 2.806, 8.199], [-3.256, 5.605, 8.18], [-0.012, 5.607, 8.252], [3.219, 5.618, 10.046], [-1.647, 8.419, 10.005], [-1.623, 2.822, 10.069], [1.628, 2.803, 10.172], [-4.875, 2.805, 10.168], [-3.261, 5.594, 10.143], [-0.021, 5.604, 10.249], [-1.634, 0.945, 10.666], [1.628, 6.533, 10.828], [-3.228, 3.736, 10.811], [3.236, 3.775, 10.802], [-6.524, 3.71, 10.766], [-0.014, 3.711, 10.858], [-1.662, 6.582, 10.771], [-1.652, 0.909, 12.709], [2.155, 6.613, 12.742], [1.104, 0.838, 12.707], [-3.105, 3.39, 12.773], [3.49, 4.094, 12.744], [-0.117, 3.168, 12.766], [-1.897, 7.002, 12.696], [-5.046, 4.653, 13.936], [-1.415, 5.016, 14.115], [-6.028, 1.801, 14.446], [1.432, 4.602, 14.262], [-1.921, 1.238, 15.284], [-0.102, 2.07, 16.809], [-4.405, 3.401, 16.209], [2.783, 5.381, 16.413], [-1.255, 6.542, 16.24], [1.098, 6.95, 17.358], [5.284, 5.287, 17.318], [-1.939, 3.833, 16.406], [2.183, 2.825, 16.218], [0.141, 0.917, 19.373], [-3.814, 2.178, 19.282], [3.479, 3.551, 18.421], [-0.483, 5.078, 18.358], [-6.36, 1.932, 19.769], [-2.373, 0.252, 19.725], [-3.03, 4.55, 18.74], [0.993, 3.246, 18.985], [-1.03, 1.69, 21.701], [-4.98, 2.925, 21.936], [2.537, 4.181, 20.957], [-1.553, 5.816, 20.822], [1.001, 5.984, 21.725], [5.028, 4.606, 22.012], [-2.633, 3.518, 21.282], [1.482, 2.063, 21.924]]}}, {"contact_face": "(021)", "contact_strains_percent": [-3.4, -5.0], "area_angstrom2": 72.7, "formula": "Ga59O72Zn71", "electron_barrier_eV": -0.37, "hole_barrier_eV": 2.87, "interface_energy_J_per_m2": 0.52, "rough_electron_barrier_at_the_opposite_face_eV": 0.05, "k_mesh": [4, 4, 1], "largest_force_eV_per_angstrom": 0.103, "relaxation_settled": true, "thickest_mixed_layer_angstrom": 0.1, "contact_atoms": 59, "contact_atoms_over_3.6_angstrom_from_the_semiconductors": 40, "structure_from_the_learned_potential": {"lattice_angstrom": [[6.478, 5.61, 0.0], [-6.478, 5.61, 0.0], [-4.808, -0.502, 38.721]], "species": ["Ga", "Ga", "Ga", "Ga", "Ga", "Ga", "Ga", "Ga", "Ga", "Ga", "Ga", "Ga", "Ga", "Zn", "Zn", "Ga", "Zn", "O", "O", "O", "O", "O", "O", "Zn", "O", "O", "Zn", "Zn", "Zn", "Zn", "O", "Zn", "O", "O", "Zn", "Zn", "O", "Zn", "O", "O", "O", "O", "Zn", "Zn", "Zn", "Zn", "Zn", "Zn", "Zn", "Zn", "Zn", "Zn", "Zn", "O", "O", "O", "O", "O", "O", "O", "O", "Zn", "Zn", "Zn", "Zn", "Zn", "Zn", "Zn", "Zn", "O", "O", "O", "O", "O", "O", "O", "O", "Zn", "Zn", "Zn", "Zn", "Zn", "Zn", "Zn", "Zn", "O", "O", "O", "O", "O", "O", "O", "O", "Zn", "Zn", "Zn", "Zn", "Zn", "Zn", "Zn", "Zn", "O", "O", "O", "O", "O", "O", "O", "O", "Zn", "Zn", "Zn", "Zn", "Zn", "Zn", "Zn", "Zn", "O", "O", "O", "O", "O", "O", "O", "O", "Zn", "Zn", "Zn", "Zn", "Zn", "Zn", "Zn", "Zn", "O", "O", "O", "O", "O", "O", "O", "O", "Zn", "Zn", "Zn", "Zn", "Zn", "Zn", "Zn", "Zn", "O", "O", "O", "O", "O", "O", "O", "O", "Ga", "Ga", "Ga", "Ga", "Ga", "Ga", "Ga", "Ga", "Ga", "Ga", "Ga", "Ga", "Ga", "Ga", "Ga", "Ga", "Ga", "Ga", "Ga", "Ga", "Ga", "Ga", "Ga", "Ga", "Ga", "Ga", "Ga", "Ga", "Ga", "Ga", "Ga", "Ga", "Ga", "Ga", "Ga", "Ga", "Ga", "Ga", "Ga", "Ga", "Ga", "Ga", "Ga", "Ga", "Ga"], "cartesian_positions_angstrom": [[1.408, 6.059, -15.234], [-2.852, 6.05, -15.551], [-0.97, 0.672, -15.124], [2.1, 9.345, -13.392], [1.862, 2.49, -13.675], [-0.701, 5.792, -13.676], [-0.053, 8.081, -13.008], [-2.242, 2.391, -13.355], [0.574, 11.448, -13.224], [-3.216, 6.1, -13.072], [-0.132, 3.593, -12.761], [4.115, 3.475, -13.098], [3.198, 5.749, -13.539], [-1.558, 8.436, -10.761], [-1.691, 2.772, -10.768], [0.03, 11.25, -10.828], [-3.21, 5.63, -10.692], [-0.042, 3.747, -10.13], [3.233, 3.72, -10.151], [1.652, 6.532, -10.21], [-1.576, 6.586, -10.062], [0.024, 9.5, -10.044], [-3.281, 3.728, -10.111], [-0.015, 5.641, -10.79], [4.922, 6.482, -10.133], [-4.928, 6.555, -10.058], [1.579, 8.422, -10.812], [1.615, 2.809, -10.806], [3.266, 5.574, -10.882], [-1.604, 6.56, -8.074], [0.022, 5.616, -7.53], [-3.251, 3.739, -8.105], [1.617, 8.397, -7.525], [1.62, 2.83, -7.517], [0.007, 9.374, -8.046], [4.864, 6.54, -8.1], [3.237, 5.616, -7.546], [-4.861, 6.562, -8.053], [-1.624, 8.436, -7.51], [-1.623, 2.804, -7.534], [-3.233, 5.613, -7.519], [-0.002, 11.243, -7.475], [-0.006, 3.746, -8.113], [1.629, 6.542, -8.174], [3.238, 3.745, -8.139], [-3.235, 5.61, -5.514], [-1.624, 8.421, -5.511], [-1.621, 2.808, -5.526], [0.009, 5.613, -5.529], [1.622, 8.406, -5.522], [-0.002, 0.008, -5.484], [1.62, 2.819, -5.517], [3.235, 5.613, -5.54], [-4.851, 6.556, -4.917], [3.238, 3.751, -4.917], [-3.24, 3.74, -4.921], [-1.613, 6.547, -4.922], [0.006, 9.348, -4.917], [4.848, 6.551, -4.918], [-0.005, 3.744, -4.921], [1.623, 6.543, -4.917], [-4.858, 6.545, -2.929], [3.239, 3.74, -2.929], [-3.239, 3.74, -2.929], [-1.619, 6.545, -2.929], [0.0, 9.35, -2.929], [4.858, 6.545, -2.929], [0.0, 3.74, -2.929], [1.619, 6.545, -2.929], [-3.239, 5.61, -2.296], [-1.619, 8.415, -2.296], [-1.619, 2.805, -2.296], [0.0, 5.61, -2.296], [1.619, 8.415, -2.296], [0.0, 0.0, -2.296], [1.619, 2.805, -2.296], [3.239, 5.61, -2.296], [-3.239, 5.61, -0.316], [-1.619, 8.415, -0.316], [-1.619, 2.805, -0.316], [0.0, 5.61, -0.316], [1.619, 8.415, -0.316], [0.0, 0.0, -0.316], [1.619, 2.805, -0.316], [3.239, 5.61, -0.316], [-4.858, 6.545, 0.316], [3.239, 3.74, 0.316], [-3.239, 3.74, 0.316], [-1.619, 6.545, 0.316], [0.0, 9.35, 0.316], [4.858, 6.545, 0.316], [0.0, 3.74, 0.316], [1.619, 6.545, 0.316], [-4.858, 6.545, 2.296], [3.239, 3.74, 2.296], [-3.239, 3.74, 2.296], [-1.619, 6.545, 2.296], [0.0, 9.35, 2.296], [4.858, 6.545, 2.296], [0.0, 3.74, 2.296], [1.619, 6.545, 2.296], [-3.239, 5.61, 2.929], [-1.619, 8.415, 2.929], [-1.619, 2.805, 2.929], [0.0, 5.61, 2.929], [1.619, 8.415, 2.929], [0.0, 0.0, 2.929], [1.619, 2.805, 2.929], [3.239, 5.61, 2.929], [-3.24, 5.607, 4.889], [-1.625, 8.407, 4.892], [-1.624, 2.797, 4.893], [-0.003, 5.611, 4.892], [1.621, 8.407, 4.893], [0.0, 0.001, 4.892], [1.622, 2.797, 4.892], [3.237, 5.605, 4.89], [-4.856, 6.54, 5.559], [3.238, 3.738, 5.553], [-3.24, 3.741, 5.548], [-1.624, 6.54, 5.558], [-0.002, 9.346, 5.531], [4.855, 6.538, 5.553], [0.0, 3.737, 5.531], [1.62, 6.538, 5.553], [-0.007, 9.345, 7.478], [0.002, 3.736, 7.479], [-3.241, 3.754, 7.502], [3.237, 3.748, 7.506], [-4.845, 6.528, 7.515], [-1.637, 6.528, 7.514], [4.848, 6.522, 7.509], [1.624, 6.522, 7.51], [-1.62, 8.411, 8.155], [1.616, 2.802, 8.155], [1.614, 8.41, 8.131], [-1.618, 2.799, 8.131], [-6.474, 5.598, 8.163], [-0.007, 5.598, 8.163], [-3.24, 5.601, 8.232], [3.237, 5.602, 8.216], [-1.615, 8.414, 10.092], [1.611, 2.805, 10.092], [-1.608, 2.794, 10.062], [1.603, 8.406, 10.062], [0.027, 11.202, 10.111], [-0.032, 5.593, 10.112], [-3.24, 5.594, 10.213], [3.237, 5.595, 10.19], [3.237, 3.71, 10.805], [4.89, 6.534, 10.77], [1.584, 6.535, 10.767], [-0.013, 3.739, 10.804], [-4.87, 6.551, 10.819], [-1.611, 6.552, 10.824], [0.008, 9.348, 10.805], [-3.24, 3.685, 10.771], [3.24, 3.232, 12.723], [-1.356, 1.244, 12.716], [1.354, 6.859, 12.712], [-0.019, 3.559, 12.765], [0.009, 9.172, 12.767], [-1.462, 6.973, 12.79], [-5.008, 6.97, 12.787], [-3.241, 3.081, 12.654], [1.865, 4.886, 14.124], [4.601, 4.894, 14.147], [-4.638, 4.794, 14.062], [-1.856, 4.793, 14.056], [3.196, 6.51, 15.753], [1.182, 0.97, 15.746], [-1.255, 6.592, 15.741], [-3.273, 3.464, 16.006], [1.072, 3.535, 16.095], [-1.118, 9.142, 16.121], [-1.048, 1.858, 16.7], [-3.275, 7.627, 16.914], [0.977, 7.464, 16.711], [-5.44, 4.585, 17.234], [-1.105, 4.592, 17.205], [3.221, 4.652, 17.402], [-3.272, 4.119, 18.709], [1.032, 4.15, 18.789], [-1.118, 9.72, 18.846], [-1.054, 1.146, 19.135], [-3.235, 6.713, 19.227], [1.047, 6.788, 19.148], [-5.431, 5.251, 19.93], [-1.106, 5.242, 19.936], [3.18, 5.242, 19.991], [3.312, 7.82, 20.249], [1.146, 2.261, 20.319], [-1.127, 7.832, 20.408], [-0.911, 1.933, 21.81], [-3.34, 7.461, 21.949], [1.102, 7.386, 21.767], [1.024, 10.026, 22.304], [-1.166, 4.494, 22.336], [3.028, 4.483, 22.386], [-3.264, 2.961, 22.787], [1.015, 3.101, 23.38], [-1.135, 8.564, 23.017]]}, "structure_relaxed_in_r2scan": {"lattice_angstrom": [[6.478, 5.61, 0.0], [-6.478, 5.61, 0.0], [-4.752, -0.422, 38.851]], "species": ["Ga", "Ga", "Ga", "Ga", "Ga", "Ga", "Ga", "Ga", "Ga", "Ga", "Ga", "Ga", "Ga", "Zn", "Zn", "Ga", "Zn", "O", "O", "O", "O", "O", "O", "Zn", "O", "O", "Zn", "Zn", "Zn", "Zn", "O", "Zn", "O", "O", "Zn", "Zn", "O", "Zn", "O", "O", "O", "O", "Zn", "Zn", "Zn", "Zn", "Zn", "Zn", "Zn", "Zn", "Zn", "Zn", "Zn", "O", "O", "O", "O", "O", "O", "O", "O", "Zn", "Zn", "Zn", "Zn", "Zn", "Zn", "Zn", "Zn", "O", "O", "O", "O", "O", "O", "O", "O", "Zn", "Zn", "Zn", "Zn", "Zn", "Zn", "Zn", "Zn", "O", "O", "O", "O", "O", "O", "O", "O", "Zn", "Zn", "Zn", "Zn", "Zn", "Zn", "Zn", "Zn", "O", "O", "O", "O", "O", "O", "O", "O", "Zn", "Zn", "Zn", "Zn", "Zn", "Zn", "Zn", "Zn", "O", "O", "O", "O", "O", "O", "O", "O", "Zn", "Zn", "Zn", "Zn", "Zn", "Zn", "Zn", "Zn", "O", "O", "O", "O", "O", "O", "O", "O", "Zn", "Zn", "Zn", "Zn", "Zn", "Zn", "Zn", "Zn", "O", "O", "O", "O", "O", "O", "O", "O", "Ga", "Ga", "Ga", "Ga", "Ga", "Ga", "Ga", "Ga", "Ga", "Ga", "Ga", "Ga", "Ga", "Ga", "Ga", "Ga", "Ga", "Ga", "Ga", "Ga", "Ga", "Ga", "Ga", "Ga", "Ga", "Ga", "Ga", "Ga", "Ga", "Ga", "Ga", "Ga", "Ga", "Ga", "Ga", "Ga", "Ga", "Ga", "Ga", "Ga", "Ga", "Ga", "Ga", "Ga", "Ga"], "cartesian_positions_angstrom": [[1.403, 5.941, -15.35], [-2.828, 5.964, -15.606], [-0.951, 0.578, -15.209], [2.152, 9.378, -13.301], [1.926, 2.487, -13.715], [-0.652, 5.813, -13.701], [-0.031, 8.132, -13.002], [-2.212, 2.446, -13.43], [0.507, 11.472, -13.222], [-3.168, 6.099, -13.108], [-0.066, 3.583, -12.821], [4.147, 3.506, -13.128], [3.171, 5.789, -13.565], [-1.57, 8.43, -10.774], [-1.688, 2.783, -10.81], [0.018, 11.269, -10.825], [-3.22, 5.641, -10.714], [-0.057, 3.744, -10.11], [3.22, 3.718, -10.148], [1.639, 6.527, -10.2], [-1.574, 6.583, -10.059], [0.01, 9.512, -10.046], [-3.284, 3.728, -10.115], [-0.023, 5.623, -10.846], [4.904, 6.488, -10.131], [-4.934, 6.556, -10.047], [1.566, 8.415, -10.812], [1.595, 2.813, -10.839], [3.248, 5.57, -10.922], [-1.602, 6.558, -8.095], [0.021, 5.615, -7.508], [-3.253, 3.739, -8.133], [1.611, 8.397, -7.519], [1.617, 2.833, -7.501], [0.001, 9.379, -8.069], [4.857, 6.543, -8.129], [3.233, 5.616, -7.532], [-4.864, 6.566, -8.071], [-1.63, 8.438, -7.501], [-1.629, 2.804, -7.517], [-3.236, 5.612, -7.506], [-0.008, 11.246, -7.464], [-0.011, 3.748, -8.133], [1.623, 6.537, -8.199], [3.232, 3.748, -8.165], [-3.236, 5.61, -5.524], [-1.625, 8.422, -5.522], [-1.623, 2.807, -5.535], [0.008, 5.613, -5.532], [1.62, 8.406, -5.536], [-0.004, 0.01, -5.493], [1.619, 2.82, -5.524], [3.234, 5.613, -5.55], [-4.851, 6.556, -4.903], [3.238, 3.751, -4.903], [-3.244, 3.74, -4.908], [-1.615, 6.548, -4.908], [0.004, 9.348, -4.905], [4.846, 6.551, -4.902], [-0.007, 3.743, -4.905], [1.623, 6.544, -4.902], [-4.858, 6.545, -2.929], [3.239, 3.74, -2.929], [-3.239, 3.74, -2.929], [-1.619, 6.545, -2.929], [0.0, 9.35, -2.929], [4.858, 6.545, -2.929], [0.0, 3.74, -2.929], [1.619, 6.545, -2.929], [-3.239, 5.61, -2.296], [-1.619, 8.415, -2.296], [-1.619, 2.805, -2.296], [0.0, 5.61, -2.296], [1.619, 8.415, -2.296], [0.0, 0.0, -2.296], [1.619, 2.805, -2.296], [3.239, 5.61, -2.296], [-3.239, 5.61, -0.316], [-1.619, 8.415, -0.316], [-1.619, 2.805, -0.316], [0.0, 5.61, -0.316], [1.619, 8.415, -0.316], [0.0, 0.0, -0.316], [1.619, 2.805, -0.316], [3.239, 5.61, -0.316], [-4.858, 6.545, 0.316], [3.239, 3.74, 0.316], [-3.239, 3.74, 0.316], [-1.619, 6.545, 0.316], [0.0, 9.35, 0.316], [4.858, 6.545, 0.316], [0.0, 3.74, 0.316], [1.619, 6.545, 0.316], [-4.858, 6.545, 2.296], [3.239, 3.74, 2.296], [-3.239, 3.74, 2.296], [-1.619, 6.545, 2.296], [0.0, 9.35, 2.296], [4.858, 6.545, 2.296], [0.0, 3.74, 2.296], [1.619, 6.545, 2.296], [-3.239, 5.61, 2.929], [-1.619, 8.415, 2.929], [-1.619, 2.805, 2.929], [0.0, 5.61, 2.929], [1.619, 8.415, 2.929], [0.0, 0.0, 2.929], [1.619, 2.805, 2.929], [3.239, 5.61, 2.929], [-3.239, 5.606, 4.898], [-1.623, 8.406, 4.9], [-1.624, 2.797, 4.901], [-0.002, 5.611, 4.899], [1.623, 8.406, 4.901], [0.002, 0.002, 4.899], [1.623, 2.796, 4.9], [3.238, 5.606, 4.896], [-4.855, 6.538, 5.55], [3.239, 3.739, 5.54], [-3.239, 3.739, 5.542], [-1.623, 6.538, 5.549], [-0.0, 9.346, 5.521], [4.856, 6.536, 5.546], [0.0, 3.736, 5.521], [1.622, 6.536, 5.546], [-0.001, 9.349, 7.478], [0.0, 3.739, 7.478], [-3.239, 3.752, 7.508], [3.24, 3.756, 7.502], [-4.845, 6.527, 7.519], [-1.633, 6.528, 7.518], [4.85, 6.521, 7.512], [1.627, 6.521, 7.513], [-1.618, 8.414, 8.129], [1.619, 2.806, 8.127], [1.614, 8.406, 8.121], [-1.614, 2.796, 8.122], [-6.475, 5.598, 8.153], [-0.003, 5.598, 8.152], [-3.238, 5.6, 8.211], [3.239, 5.604, 8.211], [-1.614, 8.423, 10.07], [1.619, 2.817, 10.067], [-1.602, 2.787, 10.06], [1.601, 8.398, 10.06], [0.016, 11.203, 10.114], [-0.022, 5.593, 10.112], [-3.238, 5.589, 10.204], [3.239, 5.604, 10.198], [3.243, 3.715, 10.781], [4.886, 6.533, 10.775], [1.588, 6.532, 10.766], [-0.003, 3.735, 10.775], [-4.87, 6.562, 10.748], [-1.609, 6.561, 10.757], [0.005, 9.346, 10.782], [-3.239, 3.68, 10.739], [3.247, 3.258, 12.712], [-1.391, 1.261, 12.738], [1.372, 6.861, 12.727], [0.008, 3.548, 12.749], [0.007, 9.164, 12.759], [-1.51, 6.942, 12.738], [-4.947, 6.941, 12.722], [-3.248, 3.131, 12.647], [1.811, 4.868, 14.156], [4.673, 4.884, 14.188], [-4.643, 4.839, 14.04], [-1.818, 4.815, 14.052], [3.179, 6.494, 15.779], [1.136, 0.928, 15.809], [-1.208, 6.561, 15.802], [-3.28, 3.494, 16.03], [1.13, 3.506, 16.14], [-1.15, 9.123, 16.165], [-1.084, 1.879, 16.721], [-3.265, 7.588, 16.936], [1.012, 7.491, 16.752], [-5.456, 4.524, 17.264], [-1.09, 4.528, 17.211], [3.218, 4.615, 17.423], [-3.274, 4.165, 18.759], [1.015, 4.172, 18.835], [-1.128, 9.754, 18.904], [-1.033, 1.198, 19.17], [-3.237, 6.791, 19.294], [1.058, 6.842, 19.186], [-5.421, 5.213, 19.91], [-1.13, 5.21, 19.938], [3.172, 5.248, 19.991], [3.311, 7.815, 20.259], [1.118, 2.236, 20.345], [-1.105, 7.82, 20.429], [-0.96, 1.924, 21.847], [-3.366, 7.459, 21.98], [1.098, 7.408, 21.817], [1.039, 10.049, 22.307], [-1.11, 4.489, 22.388], [3.098, 4.508, 22.429], [-3.27, 2.938, 22.81], [1.039, 3.049, 23.332], [-1.117, 8.545, 23.0]]}}, {"contact_face": "(130)", "contact_strains_percent": [-3.7, -5.3], "area_angstrom2": 63.6, "formula": "Ga42O63Zn62", "electron_barrier_eV": -0.29, "hole_barrier_eV": 2.79, "interface_energy_J_per_m2": 0.5, "rough_electron_barrier_at_the_opposite_face_eV": 0.03, "k_mesh": [4, 4, 1], "largest_force_eV_per_angstrom": 0.041, "relaxation_settled": true, "thickest_mixed_layer_angstrom": 0.0, "contact_atoms": 42, "contact_atoms_over_3.6_angstrom_from_the_semiconductors": 25, "structure_from_the_learned_potential": {"lattice_angstrom": [[6.478, 5.61, 0.0], [-8.097, 2.805, 0.0], [1.782, 2.678, 36.084]], "species": ["Ga", "Ga", "Ga", "Ga", "Ga", "Ga", "Ga", "Ga", "Ga", "Ga", "Ga", "Zn", "O", "O", "Zn", "O", "O", "Zn", "O", "Zn", "Zn", "O", "O", "Zn", "O", "Zn", "Zn", "O", "O", "Zn", "O", "Zn", "O", "O", "O", "Zn", "Zn", "Zn", "Zn", "Zn", "Zn", "Zn", "Zn", "Zn", "Zn", "O", "O", "O", "O", "O", "O", "O", "Zn", "Zn", "Zn", "Zn", "Zn", "Zn", "Zn", "O", "O", "O", "O", "O", "O", "O", "Zn", "Zn", "Zn", "Zn", "Zn", "Zn", "Zn", "O", "O", "O", "O", "O", "O", "O", "Zn", "Zn", "Zn", "Zn", "Zn", "Zn", "Zn", "O", "O", "O", "O", "O", "O", "O", "Zn", "Zn", "Zn", "Zn", "Zn", "Zn", "Zn", "O", "O", "O", "O", "O", "O", "O", "Zn", "Zn", "Zn", "Zn", "Zn", "Zn", "Zn", "O", "O", "O", "O", "O", "O", "O", "Zn", "Zn", "Zn", "Zn", "Zn", "Zn", "Zn", "O", "O", "O", "O", "O", "O", "O", "Ga", "Ga", "Ga", "Ga", "Ga", "Ga", "Ga", "Ga", "Ga", "Ga", "Ga", "Ga", "Ga", "Ga", "Ga", "Ga", "Ga", "Ga", "Ga", "Ga", "Ga", "Ga", "Ga", "Ga", "Ga", "Ga", "Ga", "Ga", "Ga", "Ga", "Ga"], "cartesian_positions_angstrom": [[2.658, 3.342, -15.001], [-1.256, 5.191, -14.689], [-1.885, 7.503, -13.266], [3.37, 5.263, -13.39], [-1.994, 3.143, -13.158], [-4.695, 3.132, -13.271], [-3.499, 5.481, -13.312], [0.674, 3.916, -13.207], [0.606, 6.449, -13.281], [-7.064, 4.133, -13.199], [-1.647, 2.85, -10.766], [-3.244, 5.612, -10.798], [1.651, 6.526, -10.105], [-6.476, 3.757, -10.109], [1.565, 2.815, -10.771], [-1.617, 1.029, -10.148], [-3.194, 3.722, -10.039], [-4.852, 2.786, -10.696], [3.205, 3.733, -10.161], [0.032, 5.632, -10.831], [3.246, 5.606, -10.853], [-0.096, 3.734, -10.062], [-1.606, 6.542, -10.146], [0.013, 0.011, -10.84], [-4.868, 2.797, -7.52], [-3.244, 3.75, -8.034], [3.233, 3.741, -8.151], [-0.006, 5.621, -7.504], [3.247, 5.608, -7.535], [-0.011, 3.751, -8.056], [-0.014, 0.0, -7.54], [-1.615, 6.546, -8.145], [1.619, 2.811, -7.524], [-3.242, 5.635, -7.525], [-1.62, 2.801, -7.492], [-1.624, 0.942, -8.111], [-6.487, 3.742, -8.107], [1.622, 6.533, -8.114], [-4.868, 2.803, -5.516], [-3.244, 5.621, -5.525], [-1.624, 2.802, -5.493], [-0.0, 5.619, -5.503], [-0.003, -0.002, -5.53], [1.621, 2.812, -5.528], [3.239, 5.604, -5.532], [-6.484, 3.754, -4.924], [3.234, 3.742, -4.917], [-3.251, 3.751, -4.921], [-1.629, 6.546, -4.915], [-1.622, 0.924, -4.916], [0.004, 3.744, -4.919], [1.63, 6.544, -4.913], [-6.478, 3.74, -2.929], [3.239, 3.74, -2.929], [-3.239, 3.74, -2.929], [-1.619, 6.545, -2.929], [-1.619, 0.935, -2.929], [0.0, 3.74, -2.929], [1.619, 6.545, -2.929], [-4.858, 2.805, -2.296], [-3.239, 5.61, -2.296], [-1.619, 2.805, -2.296], [0.0, 5.61, -2.296], [0.0, 0.0, -2.296], [1.619, 2.805, -2.296], [3.239, 5.61, -2.296], [-4.858, 2.805, -0.316], [-3.239, 5.61, -0.316], [-1.619, 2.805, -0.316], [0.0, 5.61, -0.316], [0.0, 0.0, -0.316], [1.619, 2.805, -0.316], [3.239, 5.61, -0.316], [-6.478, 3.74, 0.316], [3.239, 3.74, 0.316], [-3.239, 3.74, 0.316], [-1.619, 6.545, 0.316], [-1.619, 0.935, 0.316], [0.0, 3.74, 0.316], [1.619, 6.545, 0.316], [-6.478, 3.74, 2.296], [3.239, 3.74, 2.296], [-3.239, 3.74, 2.296], [-1.619, 6.545, 2.296], [-1.619, 0.935, 2.296], [0.0, 3.74, 2.296], [1.619, 6.545, 2.296], [-4.858, 2.805, 2.929], [-3.239, 5.61, 2.929], [-1.619, 2.805, 2.929], [0.0, 5.61, 2.929], [0.0, 0.0, 2.929], [1.619, 2.805, 2.929], [3.239, 5.61, 2.929], [-4.854, 2.8, 4.891], [-3.237, 5.594, 4.888], [-1.622, 2.805, 4.893], [-0.004, 5.606, 4.89], [-0.002, -0.012, 4.89], [1.619, 2.801, 4.895], [3.235, 5.6, 4.895], [-6.478, 3.731, 5.534], [3.248, 3.728, 5.545], [-3.24, 3.733, 5.57], [-1.625, 6.535, 5.555], [-1.619, 0.932, 5.53], [-0.001, 3.739, 5.546], [1.614, 6.541, 5.544], [-1.617, 0.937, 7.481], [-6.476, 3.72, 7.486], [3.279, 3.706, 7.501], [-1.636, 6.516, 7.509], [1.596, 6.534, 7.499], [0.001, 3.748, 7.504], [-3.249, 3.724, 7.532], [3.238, 5.597, 8.11], [6.473, 5.594, 8.146], [1.63, 2.795, 8.121], [-1.611, 2.796, 8.164], [-4.874, 2.787, 8.192], [-0.014, 5.611, 8.202], [-3.224, 5.582, 8.25], [3.217, 5.597, 10.036], [6.468, 5.588, 10.079], [1.647, 2.805, 10.053], [-1.584, 2.796, 10.112], [-4.923, 2.758, 10.148], [-3.177, 5.531, 10.225], [-0.047, 5.63, 10.163], [0.029, 3.741, 10.745], [-1.637, 0.915, 10.727], [-6.516, 3.76, 10.784], [3.279, 3.721, 10.74], [-3.261, 3.616, 10.831], [1.615, 6.492, 10.807], [-1.619, 6.588, 10.939], [0.459, 3.763, 12.714], [1.156, 1.278, 12.71], [-1.843, 0.699, 12.684], [3.264, 3.969, 12.681], [-3.234, 3.057, 12.735], [1.869, 6.185, 12.794], [-1.682, 7.176, 12.894], [-1.612, 4.717, 13.771], [-5.683, 2.392, 14.178], [-4.548, 4.771, 14.166], [-1.099, 2.064, 14.76], [-1.999, 6.599, 15.625], [1.913, 5.507, 15.515], [-2.418, 3.954, 16.096], [0.982, 3.044, 15.854], [0.096, 7.746, 16.57], [4.406, 5.775, 16.21], [-0.221, 5.115, 17.033], [-4.452, 5.961, 16.402], [-3.126, 3.112, 18.307], [0.84, 1.892, 18.109], [2.34, 6.289, 18.067], [-2.698, 8.633, 18.585], [0.039, 5.393, 19.479], [-4.807, 5.305, 18.789], [-1.147, 2.626, 19.915], [-5.683, 2.772, 18.926], [2.614, 4.549, 20.073], [-1.922, 6.835, 20.371], [0.486, 3.872, 21.483], [-3.092, 4.486, 20.541]]}, "structure_relaxed_in_r2scan": {"lattice_angstrom": [[6.478, 5.61, 0.0], [-8.097, 2.805, 0.0], [1.873, 2.683, 36.206]], "species": ["Ga", "Ga", "Ga", "Ga", "Ga", "Ga", "Ga", "Ga", "Ga", "Ga", "Ga", "Zn", "O", "O", "Zn", "O", "O", "Zn", "O", "Zn", "Zn", "O", "O", "Zn", "O", "Zn", "Zn", "O", "O", "Zn", "O", "Zn", "O", "O", "O", "Zn", "Zn", "Zn", "Zn", "Zn", "Zn", "Zn", "Zn", "Zn", "Zn", "O", "O", "O", "O", "O", "O", "O", "Zn", "Zn", "Zn", "Zn", "Zn", "Zn", "Zn", "O", "O", "O", "O", "O", "O", "O", "Zn", "Zn", "Zn", "Zn", "Zn", "Zn", "Zn", "O", "O", "O", "O", "O", "O", "O", "Zn", "Zn", "Zn", "Zn", "Zn", "Zn", "Zn", "O", "O", "O", "O", "O", "O", "O", "Zn", "Zn", "Zn", "Zn", "Zn", "Zn", "Zn", "O", "O", "O", "O", "O", "O", "O", "Zn", "Zn", "Zn", "Zn", "Zn", "Zn", "Zn", "O", "O", "O", "O", "O", "O", "O", "Zn", "Zn", "Zn", "Zn", "Zn", "Zn", "Zn", "O", "O", "O", "O", "O", "O", "O", "Ga", "Ga", "Ga", "Ga", "Ga", "Ga", "Ga", "Ga", "Ga", "Ga", "Ga", "Ga", "Ga", "Ga", "Ga", "Ga", "Ga", "Ga", "Ga", "Ga", "Ga", "Ga", "Ga", "Ga", "Ga", "Ga", "Ga", "Ga", "Ga", "Ga", "Ga"], "cartesian_positions_angstrom": [[2.706, 3.327, -14.984], [-1.158, 5.254, -14.73], [-1.807, 7.56, -13.243], [3.313, 5.416, -13.445], [-1.978, 3.067, -13.252], [-4.74, 3.293, -13.278], [-3.422, 5.557, -13.359], [0.696, 4.041, -13.209], [0.689, 6.565, -13.164], [-7.05, 4.328, -13.26], [-1.673, 2.822, -10.832], [-3.25, 5.577, -10.829], [1.661, 6.483, -10.091], [-6.47, 3.72, -10.12], [1.554, 2.779, -10.83], [-1.613, 1.017, -10.152], [-3.212, 3.681, -10.054], [-4.865, 2.737, -10.764], [3.193, 3.71, -10.187], [0.011, 5.594, -10.797], [3.263, 5.588, -10.878], [-0.118, 3.686, -10.083], [-1.626, 6.506, -10.118], [0.021, -0.025, -10.864], [-4.877, 2.783, -7.502], [-3.252, 3.728, -8.073], [3.224, 3.726, -8.19], [-0.008, 5.599, -7.505], [3.25, 5.583, -7.524], [-0.022, 3.726, -8.091], [-0.013, -0.011, -7.524], [-1.628, 6.53, -8.147], [1.615, 2.797, -7.524], [-3.26, 5.61, -7.519], [-1.634, 2.781, -7.483], [-1.624, 0.928, -8.147], [-6.488, 3.727, -8.141], [1.625, 6.52, -8.12], [-4.868, 2.797, -5.521], [-3.247, 5.613, -5.536], [-1.626, 2.794, -5.506], [-0.005, 5.607, -5.524], [-0.006, -0.005, -5.541], [1.62, 2.799, -5.539], [3.238, 5.597, -5.542], [-6.487, 3.736, -4.909], [3.232, 3.734, -4.906], [-3.247, 3.74, -4.908], [-1.625, 6.542, -4.909], [-1.625, 0.921, -4.904], [-0.001, 3.734, -4.908], [1.621, 6.535, -4.909], [-6.478, 3.74, -2.929], [3.239, 3.74, -2.929], [-3.239, 3.74, -2.929], [-1.619, 6.545, -2.929], [-1.619, 0.935, -2.929], [0.0, 3.74, -2.929], [1.619, 6.545, -2.929], [-4.858, 2.805, -2.296], [-3.239, 5.61, -2.296], [-1.619, 2.805, -2.296], [0.0, 5.61, -2.296], [0.0, 0.0, -2.296], [1.619, 2.805, -2.296], [3.239, 5.61, -2.296], [-4.858, 2.805, -0.316], [-3.239, 5.61, -0.316], [-1.619, 2.805, -0.316], [0.0, 5.61, -0.316], [0.0, 0.0, -0.316], [1.619, 2.805, -0.316], [3.239, 5.61, -0.316], [-6.478, 3.74, 0.316], [3.239, 3.74, 0.316], [-3.239, 3.74, 0.316], [-1.619, 6.545, 0.316], [-1.619, 0.935, 0.316], [0.0, 3.74, 0.316], [1.619, 6.545, 0.316], [-6.478, 3.74, 2.296], [3.239, 3.74, 2.296], [-3.239, 3.74, 2.296], [-1.619, 6.545, 2.296], [-1.619, 0.935, 2.296], [0.0, 3.74, 2.296], [1.619, 6.545, 2.296], [-4.858, 2.805, 2.929], [-3.239, 5.61, 2.929], [-1.619, 2.805, 2.929], [0.0, 5.61, 2.929], [0.0, 0.0, 2.929], [1.619, 2.805, 2.929], [3.239, 5.61, 2.929], [-4.852, 2.803, 4.899], [-3.236, 5.598, 4.897], [-1.62, 2.813, 4.903], [-0.001, 5.609, 4.901], [0.001, -0.008, 4.9], [1.619, 2.805, 4.905], [3.236, 5.603, 4.904], [-6.475, 3.734, 5.531], [3.248, 3.73, 5.538], [-3.241, 3.737, 5.564], [-1.624, 6.537, 5.545], [-1.618, 0.937, 5.518], [0.001, 3.742, 5.545], [1.617, 6.544, 5.539], [-1.617, 0.951, 7.479], [-6.471, 3.729, 7.494], [3.281, 3.713, 7.505], [-1.634, 6.526, 7.512], [1.602, 6.55, 7.506], [0.003, 3.758, 7.518], [-3.252, 3.733, 7.539], [3.241, 5.604, 8.089], [6.471, 5.606, 8.123], [1.634, 2.802, 8.112], [-1.615, 2.806, 8.15], [-4.872, 2.798, 8.194], [-0.01, 5.624, 8.176], [-3.222, 5.589, 8.236], [3.231, 5.604, 10.025], [6.457, 5.615, 10.065], [1.658, 2.815, 10.057], [-1.606, 2.815, 10.112], [-4.927, 2.776, 10.17], [-3.18, 5.548, 10.227], [-0.036, 5.662, 10.152], [0.023, 3.766, 10.681], [-1.644, 0.938, 10.721], [-6.529, 3.774, 10.779], [3.283, 3.736, 10.728], [-3.267, 3.649, 10.831], [1.636, 6.501, 10.771], [-1.619, 6.608, 10.881], [0.442, 3.766, 12.639], [1.06, 1.312, 12.699], [-1.789, 0.726, 12.706], [3.309, 4.013, 12.688], [-3.26, 3.087, 12.754], [1.887, 6.2, 12.774], [-1.736, 7.129, 12.852], [-1.561, 4.704, 13.778], [-5.839, 2.33, 14.073], [-4.732, 4.798, 14.172], [-1.184, 2.018, 14.9], [-1.948, 6.558, 15.664], [1.93, 5.504, 15.548], [-2.62, 3.893, 16.022], [1.014, 2.832, 15.88], [0.286, 7.567, 16.53], [4.457, 5.625, 16.292], [-0.291, 4.878, 16.98], [-4.515, 5.854, 16.511], [-3.216, 3.2, 18.376], [0.803, 2.134, 18.305], [2.286, 6.4, 18.06], [-2.638, 8.619, 18.666], [0.102, 5.207, 19.445], [-4.776, 5.285, 18.939], [-1.192, 2.645, 19.97], [-5.903, 2.802, 18.968], [2.73, 4.68, 19.969], [-1.693, 6.89, 20.417], [0.674, 3.824, 21.513], [-2.955, 4.583, 20.651]]}}, {"contact_face": "(111)", "contact_strains_percent": [-1.9, -5.7], "area_angstrom2": 72.7, "formula": "Ga46O72Zn71", "electron_barrier_eV": -0.31, "hole_barrier_eV": 2.81, "interface_energy_J_per_m2": 0.54, "rough_electron_barrier_at_the_opposite_face_eV": 0.07, "k_mesh": [4, 4, 1], "largest_force_eV_per_angstrom": 0.084, "relaxation_settled": true, "thickest_mixed_layer_angstrom": 0.1, "contact_atoms": 46, "contact_atoms_over_3.6_angstrom_from_the_semiconductors": 28, "structure_from_the_learned_potential": {"lattice_angstrom": [[6.478, 5.61, 0.0], [-6.478, 5.61, 0.0], [0.36, 0.668, 35.518]], "species": ["Ga", "Ga", "Ga", "Ga", "Ga", "Ga", "Ga", "Ga", "Ga", "Ga", "Ga", "Ga", "Zn", "Zn", "O", "Ga", "Zn", "Zn", "O", "O", "O", "Zn", "O", "O", "Zn", "Zn", "O", "O", "Zn", "O", "Zn", "Zn", "Zn", "O", "Zn", "O", "Zn", "Zn", "O", "O", "O", "O", "O", "Zn", "Zn", "Zn", "Zn", "Zn", "Zn", "Zn", "Zn", "Zn", "O", "O", "O", "O", "O", "O", "O", "O", "Zn", "Zn", "Zn", "Zn", "Zn", "Zn", "Zn", "Zn", "O", "O", "O", "O", "O", "O", "O", "O", "Zn", "Zn", "Zn", "Zn", "Zn", "Zn", "Zn", "Zn", "O", "O", "O", "O", "O", "O", "O", "O", "Zn", "Zn", "Zn", "Zn", "Zn", "Zn", "Zn", "Zn", "O", "O", "O", "O", "O", "O", "O", "O", "Zn", "Zn", "Zn", "Zn", "Zn", "Zn", "Zn", "Zn", "O", "O", "O", "O", "O", "O", "O", "O", "Zn", "Zn", "Zn", "Zn", "Zn", "Zn", "Zn", "Zn", "O", "O", "O", "O", "O", "O", "O", "O", "Zn", "Zn", "Zn", "Zn", "Zn", "Zn", "Zn", "Zn", "O", "O", "O", "O", "O", "O", "O", "O", "Ga", "Ga", "Ga", "Ga", "Ga", "Ga", "Ga", "Ga", "Ga", "Ga", "Ga", "Ga", "Ga", "Ga", "Ga", "Ga", "Ga", "Ga", "Ga", "Ga", "Ga", "Ga", "Ga", "Ga", "Ga", "Ga", "Ga", "Ga", "Ga", "Ga", "Ga", "Ga", "Ga"], "cartesian_positions_angstrom": [[0.562, 1.237, -18.06], [-2.306, 8.232, -16.602], [1.831, 9.062, -15.691], [-0.007, 5.618, -13.628], [-3.51, 4.862, -13.358], [-1.362, 9.74, -13.157], [-0.064, 12.076, -13.467], [2.874, 5.557, -13.292], [1.777, 7.943, -13.341], [-1.294, 3.238, -13.196], [1.369, 3.359, -13.145], [-2.137, 7.123, -12.996], [-6.468, 5.646, -10.95], [3.282, 5.599, -10.809], [-1.623, 6.548, -10.04], [1.624, 8.424, -10.872], [-1.623, 2.828, -10.778], [1.67, 2.833, -10.745], [4.883, 6.559, -10.152], [0.091, 9.324, -10.186], [3.282, 3.771, -10.053], [-1.64, 8.414, -10.794], [-4.861, 6.542, -10.17], [1.64, 6.655, -10.113], [0.011, 5.625, -10.54], [-3.229, 5.637, -10.824], [0.007, 3.752, -10.068], [-3.342, 3.712, -10.128], [4.87, 6.551, -8.155], [-1.591, 8.438, -7.503], [3.252, 3.752, -8.074], [0.008, 9.367, -8.14], [-4.859, 6.546, -8.164], [-3.252, 5.61, -7.516], [1.642, 6.572, -8.068], [0.019, 5.618, -7.522], [0.008, 3.728, -8.067], [-3.247, 3.747, -8.102], [3.254, 5.634, -7.515], [6.482, 5.618, -7.543], [-1.631, 2.807, -7.526], [1.632, 2.795, -7.516], [1.612, 8.437, -7.508], [-1.63, 6.561, -8.047], [-3.244, 5.614, -5.515], [-1.611, 8.426, -5.506], [-1.621, 2.803, -5.525], [0.004, 5.614, -5.514], [1.617, 8.426, -5.51], [0.003, 0.008, -5.541], [1.623, 2.801, -5.517], [3.248, 5.619, -5.514], [-4.859, 6.545, -4.913], [3.24, 3.747, -4.917], [-3.234, 3.744, -4.917], [-1.619, 6.551, -4.92], [0.002, 9.365, -4.912], [4.868, 6.548, -4.916], [-0.0, 3.743, -4.922], [1.622, 6.552, -4.918], [-4.858, 6.545, -2.929], [3.239, 3.74, -2.929], [-3.239, 3.74, -2.929], [-1.619, 6.545, -2.929], [0.0, 9.35, -2.929], [4.858, 6.545, -2.929], [0.0, 3.74, -2.929], [1.619, 6.545, -2.929], [-3.239, 5.61, -2.296], [-1.619, 8.415, -2.296], [-1.619, 2.805, -2.296], [0.0, 5.61, -2.296], [1.619, 8.415, -2.296], [0.0, 0.0, -2.296], [1.619, 2.805, -2.296], [3.239, 5.61, -2.296], [-3.239, 5.61, -0.316], [-1.619, 8.415, -0.316], [-1.619, 2.805, -0.316], [0.0, 5.61, -0.316], [1.619, 8.415, -0.316], [0.0, 0.0, -0.316], [1.619, 2.805, -0.316], [3.239, 5.61, -0.316], [-4.858, 6.545, 0.316], [3.239, 3.74, 0.316], [-3.239, 3.74, 0.316], [-1.619, 6.545, 0.316], [0.0, 9.35, 0.316], [4.858, 6.545, 0.316], [0.0, 3.74, 0.316], [1.619, 6.545, 0.316], [-4.858, 6.545, 2.296], [3.239, 3.74, 2.296], [-3.239, 3.74, 2.296], [-1.619, 6.545, 2.296], [0.0, 9.35, 2.296], [4.858, 6.545, 2.296], [0.0, 3.74, 2.296], [1.619, 6.545, 2.296], [-3.239, 5.61, 2.929], [-1.619, 8.415, 2.929], [-1.619, 2.805, 2.929], [0.0, 5.61, 2.929], [1.619, 8.415, 2.929], [0.0, 0.0, 2.929], [1.619, 2.805, 2.929], [3.239, 5.61, 2.929], [-3.245, 5.606, 4.89], [-1.615, 8.405, 4.888], [-1.631, 2.798, 4.89], [-0.012, 5.603, 4.892], [1.619, 8.424, 4.896], [0.001, -0.004, 4.89], [1.617, 2.786, 4.89], [3.245, 5.6, 4.891], [-4.86, 6.532, 5.578], [3.237, 3.725, 5.535], [-3.237, 3.745, 5.566], [-1.632, 6.541, 5.559], [-0.007, 9.351, 5.559], [4.864, 6.54, 5.553], [-0.003, 3.727, 5.531], [1.618, 6.542, 5.506], [1.618, 6.538, 7.452], [-0.007, 3.709, 7.479], [3.242, 3.705, 7.483], [-1.66, 6.541, 7.515], [4.888, 6.537, 7.507], [-0.026, 9.357, 7.516], [-3.225, 3.762, 7.526], [-4.86, 6.502, 7.534], [1.614, 8.41, 8.1], [3.243, 5.592, 8.086], [-0.011, 5.596, 8.083], [-1.627, 8.404, 8.208], [1.616, 2.783, 8.161], [-1.618, 2.794, 8.183], [-3.247, 5.612, 8.28], [-6.476, 5.599, 8.254], [1.612, 8.387, 10.03], [3.251, 5.571, 10.015], [-0.02, 5.588, 10.009], [1.61, 2.783, 10.092], [-1.622, 8.398, 10.171], [-1.625, 2.78, 10.14], [-3.261, 5.614, 10.266], [-6.464, 5.586, 10.229], [1.622, 6.499, 10.641], [3.225, 3.734, 10.79], [-3.265, 3.701, 10.773], [-0.013, 3.746, 10.76], [0.027, 9.305, 10.818], [-1.579, 6.514, 10.835], [4.825, 6.501, 10.795], [-4.889, 6.585, 10.989], [1.648, 6.48, 12.641], [0.333, 8.92, 12.757], [2.912, 4.024, 12.72], [-3.518, 3.295, 12.709], [0.297, 4.018, 12.695], [-0.994, 6.531, 12.731], [4.359, 6.531, 12.718], [1.452, 1.57, 12.862], [-1.811, 4.441, 14.118], [-1.433, 10.006, 14.202], [-2.794, 7.522, 14.098], [1.814, 6.832, 15.23], [-0.639, 2.092, 14.468], [1.706, 9.422, 15.289], [4.199, 6.515, 16.145], [-0.335, 6.437, 16.44], [-0.677, 9.992, 16.7], [-2.576, 5.068, 16.433], [2.253, 4.692, 17.135], [-4.914, 6.333, 15.322], [-2.731, 8.068, 16.548], [1.071, 8.343, 17.827], [-0.327, 4.089, 17.608], [0.649, 6.114, 19.125], [3.815, 8.498, 17.985], [-3.145, 6.388, 18.688], [4.88, 6.03, 18.694], [-1.471, 4.844, 19.96], [2.751, 4.914, 20.003], [0.794, 11.869, 19.683], [-0.05, 8.576, 20.567], [-2.044, 2.236, 20.592], [-3.783, 7.887, 20.752]]}, "structure_relaxed_in_r2scan": {"lattice_angstrom": [[6.478, 5.61, 0.0], [-6.478, 5.61, 0.0], [0.374, 0.651, 35.653]], "species": ["Ga", "Ga", "Ga", "Ga", "Ga", "Ga", "Ga", "Ga", "Ga", "Ga", "Ga", "Ga", "Zn", "Zn", "O", "Ga", "Zn", "Zn", "O", "O", "O", "Zn", "O", "O", "Zn", "Zn", "O", "O", "Zn", "O", "Zn", "Zn", "Zn", "O", "Zn", "O", "Zn", "Zn", "O", "O", "O", "O", "O", "Zn", "Zn", "Zn", "Zn", "Zn", "Zn", "Zn", "Zn", "Zn", "O", "O", "O", "O", "O", "O", "O", "O", "Zn", "Zn", "Zn", "Zn", "Zn", "Zn", "Zn", "Zn", "O", "O", "O", "O", "O", "O", "O", "O", "Zn", "Zn", "Zn", "Zn", "Zn", "Zn", "Zn", "Zn", "O", "O", "O", "O", "O", "O", "O", "O", "Zn", "Zn", "Zn", "Zn", "Zn", "Zn", "Zn", "Zn", "O", "O", "O", "O", "O", "O", "O", "O", "Zn", "Zn", "Zn", "Zn", "Zn", "Zn", "Zn", "Zn", "O", "O", "O", "O", "O", "O", "O", "O", "Zn", "Zn", "Zn", "Zn", "Zn", "Zn", "Zn", "Zn", "O", "O", "O", "O", "O", "O", "O", "O", "Zn", "Zn", "Zn", "Zn", "Zn", "Zn", "Zn", "Zn", "O", "O", "O", "O", "O", "O", "O", "O", "Ga", "Ga", "Ga", "Ga", "Ga", "Ga", "Ga", "Ga", "Ga", "Ga", "Ga", "Ga", "Ga", "Ga", "Ga", "Ga", "Ga", "Ga", "Ga", "Ga", "Ga", "Ga", "Ga", "Ga", "Ga", "Ga", "Ga", "Ga", "Ga", "Ga", "Ga", "Ga", "Ga"], "cartesian_positions_angstrom": [[0.815, 1.425, -18.176], [-2.308, 8.252, -16.677], [1.834, 9.072, -15.658], [-0.11, 5.604, -13.507], [-3.408, 4.778, -13.351], [-1.238, 9.76, -13.132], [0.013, 12.061, -13.483], [3.033, 5.586, -13.307], [1.702, 7.907, -13.281], [-1.271, 3.145, -13.203], [1.475, 3.344, -13.229], [-2.327, 7.219, -13.054], [-6.491, 5.636, -10.951], [3.264, 5.599, -10.807], [-1.632, 6.528, -10.081], [1.586, 8.392, -10.863], [-1.639, 2.838, -10.775], [1.637, 2.838, -10.778], [4.869, 6.562, -10.144], [0.068, 9.317, -10.151], [3.254, 3.761, -10.059], [-1.656, 8.406, -10.818], [-4.882, 6.546, -10.174], [1.608, 6.618, -10.104], [-0.019, 5.622, -10.785], [-3.251, 5.631, -10.847], [-0.005, 3.777, -10.091], [-3.372, 3.702, -10.121], [4.861, 6.549, -8.168], [-1.607, 8.422, -7.503], [3.238, 3.745, -8.101], [-0.001, 9.358, -8.15], [-4.87, 6.544, -8.19], [-3.258, 5.614, -7.518], [1.616, 6.551, -8.108], [0.002, 5.615, -7.492], [0.001, 3.747, -8.12], [-3.262, 3.745, -8.124], [3.242, 5.626, -7.504], [6.474, 5.613, -7.527], [-1.635, 2.812, -7.525], [1.614, 2.792, -7.509], [1.604, 8.42, -7.496], [-1.624, 6.546, -8.114], [-3.247, 5.613, -5.538], [-1.617, 8.419, -5.527], [-1.624, 2.806, -5.543], [-0.002, 5.611, -5.518], [1.614, 8.42, -5.522], [-0.001, 0.005, -5.548], [1.617, 2.8, -5.533], [3.242, 5.616, -5.528], [-4.862, 6.543, -4.902], [3.235, 3.742, -4.907], [-3.238, 3.744, -4.906], [-1.626, 6.547, -4.905], [-0.002, 9.359, -4.901], [4.862, 6.549, -4.906], [-0.003, 3.737, -4.906], [1.62, 6.548, -4.901], [-4.858, 6.545, -2.929], [3.239, 3.74, -2.929], [-3.239, 3.74, -2.929], [-1.619, 6.545, -2.929], [0.0, 9.35, -2.929], [4.858, 6.545, -2.929], [0.0, 3.74, -2.929], [1.619, 6.545, -2.929], [-3.239, 5.61, -2.296], [-1.619, 8.415, -2.296], [-1.619, 2.805, -2.296], [0.0, 5.61, -2.296], [1.619, 8.415, -2.296], [0.0, 0.0, -2.296], [1.619, 2.805, -2.296], [3.239, 5.61, -2.296], [-3.239, 5.61, -0.316], [-1.619, 8.415, -0.316], [-1.619, 2.805, -0.316], [0.0, 5.61, -0.316], [1.619, 8.415, -0.316], [0.0, 0.0, -0.316], [1.619, 2.805, -0.316], [3.239, 5.61, -0.316], [-4.858, 6.545, 0.316], [3.239, 3.74, 0.316], [-3.239, 3.74, 0.316], [-1.619, 6.545, 0.316], [0.0, 9.35, 0.316], [4.858, 6.545, 0.316], [0.0, 3.74, 0.316], [1.619, 6.545, 0.316], [-4.858, 6.545, 2.296], [3.239, 3.74, 2.296], [-3.239, 3.74, 2.296], [-1.619, 6.545, 2.296], [0.0, 9.35, 2.296], [4.858, 6.545, 2.296], [0.0, 3.74, 2.296], [1.619, 6.545, 2.296], [-3.239, 5.61, 2.929], [-1.619, 8.415, 2.929], [-1.619, 2.805, 2.929], [0.0, 5.61, 2.929], [1.619, 8.415, 2.929], [0.0, 0.0, 2.929], [1.619, 2.805, 2.929], [3.239, 5.61, 2.929], [-3.246, 5.609, 4.898], [-1.618, 8.407, 4.897], [-1.632, 2.8, 4.9], [-0.014, 5.605, 4.901], [1.616, 8.426, 4.907], [-0.0, -0.002, 4.899], [1.615, 2.789, 4.901], [3.244, 5.602, 4.9], [-4.862, 6.533, 5.564], [3.236, 3.727, 5.525], [-3.238, 3.747, 5.553], [-1.633, 6.543, 5.549], [-0.012, 9.353, 5.547], [4.862, 6.542, 5.541], [-0.005, 3.729, 5.522], [1.616, 6.543, 5.496], [1.615, 6.54, 7.455], [-0.015, 3.717, 7.485], [3.239, 3.712, 7.487], [-1.662, 6.546, 7.52], [4.879, 6.543, 7.511], [-0.035, 9.362, 7.519], [-3.232, 3.769, 7.528], [-4.862, 6.508, 7.537], [1.608, 8.413, 8.072], [3.236, 5.596, 8.078], [-0.014, 5.604, 8.073], [-1.635, 8.407, 8.194], [1.611, 2.791, 8.136], [-1.626, 2.798, 8.162], [-3.25, 5.616, 8.257], [-6.482, 5.604, 8.224], [1.593, 8.395, 10.01], [3.236, 5.591, 10.018], [-0.021, 5.613, 10.01], [1.605, 2.802, 10.075], [-1.641, 8.4, 10.173], [-1.638, 2.799, 10.133], [-3.254, 5.625, 10.263], [-6.483, 5.595, 10.214], [1.615, 6.523, 10.638], [3.215, 3.749, 10.771], [-3.286, 3.709, 10.734], [-0.019, 3.76, 10.72], [0.006, 9.312, 10.772], [-1.583, 6.525, 10.828], [4.818, 6.522, 10.767], [-4.895, 6.588, 10.916], [1.635, 6.471, 12.668], [0.336, 8.988, 12.726], [2.882, 4.033, 12.711], [-3.584, 3.376, 12.681], [0.264, 3.997, 12.672], [-0.992, 6.54, 12.744], [4.365, 6.563, 12.705], [1.405, 1.524, 12.811], [-1.852, 4.404, 14.067], [-1.429, 9.996, 14.161], [-2.843, 7.492, 14.062], [1.838, 7.017, 15.226], [-0.626, 2.06, 14.471], [1.847, 9.535, 15.657], [4.192, 6.428, 16.019], [-0.076, 6.294, 16.644], [-0.756, 9.875, 16.662], [-2.289, 4.953, 16.465], [2.311, 4.751, 17.266], [-4.971, 6.409, 15.333], [-2.625, 7.833, 16.552], [0.92, 8.394, 18.075], [-0.298, 4.006, 17.927], [0.668, 6.096, 19.35], [3.644, 8.433, 17.995], [-3.215, 6.299, 18.732], [5.019, 6.103, 18.498], [-1.503, 4.827, 20.098], [2.931, 5.126, 20.007], [0.792, 11.862, 19.725], [-0.049, 8.54, 20.699], [-2.021, 2.163, 20.534], [-3.798, 7.97, 20.652]]}}], "notes_on_the_results": {"notes": ["at electron barriers under 0.37 eV the Fermi level is inside r²SCAN's own conduction band, whose electrons may hold the barrier up", "the search could add or remove atoms at the chemical potentials given, as if from a reservoir, and the interface energy includes what that gained; had the two crystals been their only source, with pure elements left over, the same cells would give 0.72 J/m², or less if those elements reacted in turn", "in cells 1, 3 and 4 the thin contact has sheared, changed its structure or lost its order, as most atoms in its middle have left its crystal's sites, and the interface energy includes what that gained"]}, "run_times": ["structure search with the learned potential PET-MAD, 5 runs (160 to 202 atoms): 546 to 888 s each on 16 vCPUs (AMD EPYC, Intel Xeon).", "r²SCAN relaxation in our DFT code, 4 runs (167 to 202 atoms): 192 to 528 s each on 16 vCPUs (AMD EPYC, Intel Xeon).", "r²SCAN single point in our DFT code (171 atoms): 1,318 s on 16 vCPUs (Intel Xeon).", "r²SCAN single point in our DFT code (202 atoms): 190 s on 60 vCPUs (Intel Xeon).", "r²SCAN single point in our DFT code, 2 runs (167 to 189 atoms): 184 to 227 s each on 16 vCPUs (AMD EPYC, Intel Xeon)."]}